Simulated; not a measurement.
{"formula": "IrTaO4", "space_group": "I4_1md", "property": "Seebeck coefficient against doping and temperature", "of": {"carriers": "holes"}, "method": {"name": "Boltzmann equation at a constant relaxation time, on r²SCAN's bands with spin–orbit coupling", "program": "The DFT code and BoltzTraP2 26.3.1", "known_error": "In our only tests with gaps over 1 eV in r²SCAN, on three oxides and TiCoSb, whose gaps reach 2.2 eV, it fell short of all 14 measured coefficients, typically by a third."}, "notes": ["Each mass is that of one parabolic band with as many holes and the same conductivity or Seebeck coefficient. Those are of the holes alone, and count the undoped crystal's own among them.", "The values without an axis are for grains of all orientations side by side.", "While one sign of carrier conducts, the coefficient depends on how the relaxation time changes with energy, and not on its length. The second set of values has scattering in proportion to the density of states, which in doped crystals missed measurements by more, nearly always falling short, and sometimes had the wrong sign.", "The highest power factor is sought among the dopings of 10¹⁷ to 10²¹ per cm³ that give the coefficient the carriers' own sign, and leave the Fermi level within 0.5 eV of the gap.", "Doping only moves the Fermi level in the static crystal's bands, which is crude at 10²¹ per cm³. Phonon drag and polarons are left out, and whether the crystal can be so doped or so heated isn't calculated.", "The remaining notes are on the crystal's structure and ground state.", "In our tests on compounds of Rh, Ir, Pd, Pt or Au with oxygen or a halogen, the gap in r²SCAN was typically 30 to 50% narrower than HSE06's, which may itself be too wide.", "With spin–orbit coupling a gap in r²SCAN is usually too narrow, so it needn't be nearer the real one than the gap without."], "caution": "Some of these results are doubtful; see the notes after them.", "values": {"net_doping_per_cm3": [1e+18, 1e+19, 1e+20, 1e+21], "seebeck_coefficient_microvolt_per_K": {"300 K": [609, 412, 220, 75], "600 K": [705, 507, 312, 136], "900 K": [636, 560, 364, 177]}, "seebeck_coefficient_with_scattering_by_density_of_states_microvolt_per_K": {"300 K": [560, 362, 171, 21], "600 K": [641, 443, 247, 66], "900 K": [587, 495, 299, 110]}, "seebeck_coefficient_by_axis_microvolt_per_K": {"a": {"300 K": [614, 416, 224, 76], "600 K": [708, 510, 314, 138], "900 K": [633, 564, 368, 181]}, "c": {"300 K": [604, 407, 217, 74], "600 K": [702, 504, 308, 133], "900 K": [640, 555, 359, 170]}}, "conductivity_over_relaxation_time_1e18_per_ohm_m_s": {"300 K": [0.017, 0.17, 1.7, 14], "600 K": [0.014, 0.14, 1.4, 11], "900 K": [0.012, 0.11, 1.0, 9.0]}, "conductivity_over_relaxation_time_by_axis_1e18_per_ohm_m_s": {"a": {"300 K": [0.014, 0.14, 1.4, 12], "600 K": [0.012, 0.12, 1.2, 9.8], "900 K": [0.01, 0.091, 0.9, 7.8]}, "c": {"300 K": [0.023, 0.23, 2.2, 19], "600 K": [0.018, 0.18, 1.8, 15], "900 K": [0.015, 0.14, 1.3, 11]}}, "undoped_seebeck_coefficient_microvolt_per_K": {"600 K": -49, "900 K": -93}, "undoped_seebeck_coefficient_with_scattering_by_density_of_states_microvolt_per_K": {"600 K": null, "900 K": -56}, "undoped_seebeck_coefficient_by_axis_microvolt_per_K": {"a": {"600 K": -91, "900 K": -117}, "c": {"600 K": 10, "900 K": -58}}, "undoped_conductivity_over_relaxation_time_1e18_per_ohm_m_s": {"600 K": 6.5e-05, "900 K": 0.0061}, "undoped_conductivity_over_relaxation_time_by_axis_1e18_per_ohm_m_s": {"a": {"600 K": 5.7e-05, "900 K": 0.0054}, "c": {"600 K": 8.1e-05, "900 K": 0.0074}}, "undoped_carriers_of_each_sign_per_cm3": {"600 K": 2200000000000000.0, "900 K": 2.6e+17}, "fermi_level_below_the_valence_band_top_eV": {"300 K": [-0.12, -0.06, 0.01, 0.13], "600 K": [-0.3, -0.18, -0.06, 0.09], "900 K": [-0.51, -0.34, -0.15, 0.04]}, "conductivity_mass_in_electron_masses": {"300 K": [1.6, 1.6, 1.7, 1.9], "600 K": [2.0, 2.0, 2.1, 2.5], "900 K": [2.7, 2.7, 2.7, 3.1]}, "seebeck_mass_in_electron_masses": {"300 K": [2.5, 2.5, 2.5, 2.6], "600 K": [2.6, 2.6, 2.6, 2.6], "900 K": [2.6, 2.6, 2.6, 2.6]}, "highest_power_factor_over_relaxation_time_1e10_W_per_m_K2_s": {"300 K": 9.8, "600 K": 22, "900 K": 28}, "doping_at_that_power_factor_per_cm3": {"300 K": 3e+20, "600 K": 7e+20, "900 K": 1e+21}, "seebeck_coefficient_at_that_power_factor_microvolt_per_K": {"300 K": 135, "600 K": 162, "900 K": 180}, "gap_of_these_bands_eV": 1.24}, "structure": {"cell": {"a": 6.756, "c": 5.97}, "sites": [["Ir", "4a", 0, 0, 0], ["Ta", "4a", 0, 0, 0.4809], ["O", "8b", 0, 0.1978, 0.7387], ["O", "8b", 0, 0.2054, 0.2591]], "relaxed_in": "r²SCAN", "starting_structure": "a calculated one from the Alexandria database"}, "ground_state": {"method": "r²SCAN", "program": "dft", "energy_above_hull_meV_per_atom": 95, "magnetic_order": "none"}, "notes_on_the_results": {"notes": ["The undoped crystal's own electrons and holes change the coefficient by 10 μV/K or more up to 10¹⁸ per cm³ at 900 K, and the second set's often at heavier doping and lower temperature too. Those values hang on the gap, and on giving electrons and holes the same relaxation time. r²SCAN usually makes a gap too narrow. HSE06 gives these bands a gap of 2.34 eV.", "The bands have a gap of 1.24 eV, against a gap of 1.40 eV without spin–orbit coupling.", "Within 0.3 eV of their top, the valence bands have maxima at a point near k = (0.04, 0.04, 0.64) (2 valleys), at a point near k = (0.5, 0.5, 0.17) (2 valleys, in one spin–orbit branch, 0.19 eV lower) and at the zone-boundary point k = (0.5, 0.5, 0) (2 valleys, in one spin–orbit branch, 0.22 eV lower). Here k is in the reciprocal axes of the conventional cell. Valleys with a barrier of under 15 meV between them count as one. Where the coupling parts the spins, a valley that is named for a point may lie beside it. Where two bands cross, the interpolation can make the crossing look like a valley.", "The sums count the calculated bands' states within 1.2 eV of the band edges, with BoltzTraP2's limit on the Fermi function's argument (fd._FD_XMAX) set to 60. For the second set, our script finds the mean squared velocity at each energy in bins of 0.005 meV, on up to eight randomly shifted k-meshes.", "BoltzTraP2 interpolated the bands from 116 k-points that symmetry leaves distinct, and misses further points near the edges by about 3 meV. As a check, the sums were repeated with those further points in the interpolation, with other random shifts. That changes the given tables of Seebeck coefficients and conductivities by 10% or less, with a coefficient's size taken as at least 86 μV/K and at most 500. Any that it changes by over 10%, or doesn't give, is null, as is an axis's coefficient wherever its conductivity is. So is any mass or power factor that rests on one, or itself changes by over 10%, or whose best doping isn't settled.", "The undoped values hang on the gap, and the coefficient above all on the assumption that electrons and holes have the same relaxation time. At 600 K they hold only for a perfect crystal, since a real one's defects can outnumber so few carriers. At 300 K so few carriers cross the gap that they aren't given."]}, "run_times": {"this_property": ["r²SCAN+SOC single point with band energies, 2 runs (12 atoms, 4×4×4 k-mesh): 12 s (bands at 36 k-points) and 20 s (bands at 99 k-points) on 16 vCPUs (AMD EPYC).", "r²SCAN+SOC single point with band energies (12 atoms, 4×4×4 k-mesh, bands at 5 k-points): 11 s on 4 vCPUs (AMD EPYC).", "BoltzTraP2, band interpolation and Boltzmann transport, 2 runs (12 atoms, 18 bands): 26 s (140 irreducible k-points) and 38 s (116 irreducible k-points) on 4 vCPUs (AMD EPYC).", "BoltzTraP2, band interpolation and search for valleys (12 atoms, 18 bands, 116 irreducible k-points): 3 s on 4 vCPUs (Intel Xeon).", "Together these used 14 vCPU-minutes."]}}